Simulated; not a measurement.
{"material": "ScGe on AlN(000-1)", "family": "contacts to nitride semiconductors", "design": {"semiconductor": "AlN", "face": "(000-1)", "contact": "ScGe"}, "name": "ScGe on AlN(000-1)", "semiconductor": "AlN", "semiconductor_face": "(000-1)", "contact": "ScGe", "contact_structure": "CrB type", "contact_space_group": "Cmcm", "spin": "none, so any magnetic order is left out", "terminating_element": null, "segregated_element": null, "method": "Periodic cells of alternating semiconductor and contact, each with two interfaces and its own orientation of the contact, which takes the strain. The learned potential PET-MAD chose each cell's endings and arrangement. Our DFT code then relaxed all but the semiconductor's middle in r²SCAN (PAW, 480 eV). A barrier joins r²SCAN's Fermi level to the bulk's HSE06 band edges through the electrostatic potential in that middle, with spin–orbit coupling in the valence edge. It is the named face's, and the interface energy is the mean of that face's and the opposite one's. The interface energy is against the bulk semiconductor and the strained contact, whose strain energy is the learned potential's, at the chemical potentials given, which are in the middle of any range that is left free, and against the pure element for any added atoms. That with no reservoir has each cell at the potentials that favour it least, of those that the two crystals allow. A relaxation has settled once its forces are under 0.12 eV/Å and the next step promises under 0.03 eV, or once they are under 0.35 eV/Å and two steps have gained under 0.03 eV.", "check_against_measurements": {"summary": "This method failed its comparison with measurements on such contacts. Against published electron barriers of 13 contacts on GaN and AlN, it was 1.16 eV off (root mean square), though studies of n-type and p-type layers differ by more than that among themselves. Within one study, the difference between two contacts was 1.00 eV off, which is worse than the 0.42 eV of predicting none. AlGaN₂, BN, most compounds and interface energies are unchecked. That comparison came before the search was made to favour stoichiometric faces, and a rerun of most of its cases was still worse than predicting none. The calculated gaps of GaN and AlN are 3.15 and 5.61 eV, against a measured 3.43 (Liu et al., MRS Proceedings) and 6.02 (Physical Review B 82, 075208, 2010). So these values are this method's, and aren't known to be a real contact's.", "properties": {}}, "notes": ["on this polar face the barrier is rough, as the potential's slope in the semiconductor's middle is followed in a straight line to the face", "every interface is clean and at 0 K; the search lets the outer 3 to 4 Å of each crystal mix, which for a reactive metal can take up most or all of the contact, as that may be only 11 Å thick", "the search is short and can miss the lowest arrangement, and the barriers have no image lowering or band bending", "the k-mesh is shifted to leave out the zone's centre, so states at a band's very edge aren't sampled; a negative barrier means that the Fermi level lies in the band, and its size is rough", "VASP supplied the band edges' small steps from the k-mesh to the true extrema, and the spin–orbit shift", "in choosing the cells, any more or less N than a stoichiometric face has was priced at whichever end of the semiconductor's range of chemical potentials favours it least", "the search could add or remove outer atoms, so the element that meets the contact needn't be the one that usually ends this face"], "electron_barrier_eV": 2.21, "hole_barrier_eV": 3.4, "hse06_band_gap_eV": 5.61, "interface_energy_J_per_m2": 1.78, "interface_energy_with_no_reservoir_J_per_m2": 2.14, "values_are": "means over the cells", "cells_without_a_result": 0, "barrier_standard_error_eV": 0.26, "barrier_standard_error_is": "from these cells' scatter", "chemical_potentials_against_the_elements_eV": {"Al": -1.63, "N": -1.63, "Sc": -0.91, "Ge": -0.91}, "cells": [{"contact_face": "(010)", "contact_strains_percent": [2.4, -5.5], "area_angstrom2": 58.5, "formula": "Al63Ge28N63Sc28", "electron_barrier_eV": 2.87, "hole_barrier_eV": 2.74, "interface_energy_J_per_m2": 1.62, "rough_electron_barrier_at_the_opposite_face_eV": 2.1, "k_mesh": [4, 4, 1], "largest_force_eV_per_angstrom": 0.109, "relaxation_settled": true, "thickest_mixed_layer_angstrom": 0.0, "contact_atoms": 56, "contact_atoms_over_3.6_angstrom_from_the_semiconductors": 40, "structure_from_the_learned_potential": {"lattice_angstrom": [[6.212, 5.38, 0.0], [-7.765, 2.69, 0.0], [-1.12, 3.404, 40.919]], "species": ["Ge", "Ge", "Ge", "Ge", "Sc", "Sc", "Sc", "Sc", "Sc", "Sc", "Sc", "Sc", "Ge", "Ge", "Ge", "Ge", "Al", "Al", "Al", "Al", "Al", "Al", "Al", "N", "N", "N", "N", "N", "N", "N", "Al", "Al", "Al", "Al", "Al", "Al", "Al", "N", "N", "N", "N", "N", "N", "N", "Al", "Al", "Al", "Al", "Al", "Al", "Al", "N", "N", "N", "N", "N", "N", "N", "Al", "Al", "Al", "Al", "Al", "Al", "Al", "N", "N", "N", "N", "N", "N", "N", "Al", "Al", "Al", "Al", "Al", "Al", "Al", "N", "N", "N", "N", "N", "N", "N", "Al", "Al", "Al", "Al", "Al", "Al", "Al", "N", "N", "N", "N", "N", "N", "N", "Al", "Al", "Al", "Al", "Al", "Al", "Al", "N", "N", "N", "N", "N", "N", "N", "Al", "Al", "Al", "Al", "Al", "Al", "Al", "N", "N", "N", "N", "N", "N", "N", "Al", "Al", "Al", "Al", "Al", "Al", "Al", "N", "N", "N", "N", "N", "N", "N", "Sc", "Sc", "Sc", "Sc", "Ge", "Ge", "Ge", "Ge", "Ge", "Ge", "Ge", "Ge", "Sc", "Sc", "Sc", "Sc", "Sc", "Sc", "Sc", "Sc", "Ge", "Ge", "Ge", "Ge", "Ge", "Ge", "Ge", "Ge", "Sc", "Sc", "Sc", "Sc", "Sc", "Sc", "Sc", "Sc", "Ge", "Ge", "Ge", "Ge"], "cartesian_positions_angstrom": [[-4.147, 4.636, -15.921], [4.796, 5.301, -15.902], [0.904, 6.661, -15.891], [-0.245, 3.291, -15.884], [2.273, 4.317, -15.449], [-2.77, 2.283, -15.44], [-6.673, 3.612, -15.418], [-1.62, 5.63, -15.404], [-4.366, 4.713, -13.183], [4.794, 5.366, -13.149], [0.966, 6.683, -13.141], [-0.008, 3.253, -13.062], [-2.644, 2.601, -12.69], [2.348, 4.47, -12.669], [-1.76, 5.344, -12.587], [-6.703, 3.474, -12.522], [1.594, 2.662, -10.326], [-0.068, 5.364, -10.317], [3.064, 5.335, -10.301], [-4.655, 2.748, -10.255], [-1.619, 2.649, -10.278], [-3.047, 5.407, -10.199], [-7.708, 2.714, -10.173], [-0.012, 3.546, -9.785], [1.514, 6.292, -9.769], [-1.576, 0.854, -9.714], [3.122, 3.561, -9.657], [-3.108, 3.61, -9.625], [-1.527, 6.312, -9.595], [-6.178, 3.614, -9.578], [0.004, 3.575, -7.78], [1.54, 6.282, -7.774], [-1.562, 0.885, -7.751], [3.107, 3.58, -7.734], [-3.108, 3.59, -7.712], [-1.546, 6.283, -7.694], [-6.2, 3.599, -7.687], [3.092, 5.384, -7.206], [-1.543, 2.683, -7.205], [0.01, 5.362, -7.2], [1.548, 2.707, -7.171], [-4.653, 2.676, -7.166], [-0.005, 0.012, -7.165], [-3.104, 5.383, -7.158], [-4.656, 2.682, -5.252], [-3.106, 5.381, -5.248], [-1.548, 2.687, -5.27], [0.006, 5.371, -5.268], [-0.002, 0.005, -5.251], [1.551, 2.698, -5.256], [3.101, 5.382, -5.272], [-6.209, 3.589, -4.693], [3.106, 3.592, -4.691], [-3.102, 3.582, -4.694], [-1.546, 6.275, -4.696], [-1.559, 0.897, -4.694], [-0.004, 3.585, -4.689], [1.551, 6.27, -4.69], [-6.212, 3.586, -2.781], [3.106, 3.586, -2.781], [-3.106, 3.586, -2.781], [-1.553, 6.276, -2.781], [-1.553, 0.897, -2.781], [0.0, 3.586, -2.781], [1.553, 6.276, -2.781], [-4.659, 2.69, -2.193], [-3.106, 5.38, -2.193], [-1.553, 2.69, -2.193], [0.0, 5.38, -2.193], [0.0, 0.0, -2.193], [1.553, 2.69, -2.193], [3.106, 5.38, -2.193], [-4.659, 2.69, -0.294], [-3.106, 5.38, -0.294], [-1.553, 2.69, -0.294], [0.0, 5.38, -0.294], [0.0, 0.0, -0.294], [1.553, 2.69, -0.294], [3.106, 5.38, -0.294], [-6.212, 3.586, 0.294], [3.106, 3.586, 0.294], [-3.106, 3.586, 0.294], [-1.553, 6.276, 0.294], [-1.553, 0.897, 0.294], [0.0, 3.586, 0.294], [1.553, 6.276, 0.294], [-6.212, 3.586, 2.193], [3.106, 3.586, 2.193], [-3.106, 3.586, 2.193], [-1.553, 6.276, 2.193], [-1.553, 0.897, 2.193], [0.0, 3.586, 2.193], [1.553, 6.276, 2.193], [-4.659, 2.69, 2.781], [-3.106, 5.38, 2.781], [-1.553, 2.69, 2.781], [0.0, 5.38, 2.781], [0.0, 0.0, 2.781], [1.553, 2.69, 2.781], [3.106, 5.38, 2.781], [-4.66, 2.687, 4.676], [-3.104, 5.382, 4.676], [-1.552, 2.685, 4.674], [-0.002, 5.375, 4.673], [0.002, 0.006, 4.673], [1.554, 2.695, 4.673], [3.108, 5.379, 4.671], [-6.211, 3.595, 5.278], [3.106, 3.591, 5.283], [-3.105, 3.584, 5.269], [-1.549, 6.284, 5.274], [-1.555, 0.892, 5.292], [-0.003, 3.582, 5.287], [1.552, 6.265, 5.277], [-3.107, 3.578, 7.15], [-1.546, 6.297, 7.157], [1.543, 6.251, 7.16], [-6.203, 3.609, 7.163], [3.11, 3.596, 7.169], [-0.01, 3.577, 7.177], [-1.552, 0.889, 7.183], [-4.663, 2.666, 7.731], [-3.093, 5.38, 7.739], [-0.023, 5.368, 7.783], [-1.568, 2.676, 7.787], [0.023, 0.024, 7.787], [1.562, 2.717, 7.799], [3.102, 5.38, 7.82], [-4.672, 2.616, 9.589], [-3.048, 5.367, 9.6], [-0.092, 5.34, 9.662], [-1.632, 2.654, 9.666], [-7.656, 2.768, 9.675], [1.578, 2.758, 9.693], [3.064, 5.386, 9.711], [-3.182, 3.582, 10.251], [-6.077, 3.67, 10.294], [1.46, 6.224, 10.304], [-0.066, 3.536, 10.321], [-1.58, 6.359, 10.317], [-1.519, 0.856, 10.37], [3.228, 3.574, 10.37], [4.727, 4.557, 11.839], [-4.55, 4.202, 11.838], [-0.433, 2.627, 12.254], [0.731, 6.077, 12.326], [-1.921, 4.927, 13.174], [-6.918, 2.982, 13.177], [2.014, 3.703, 13.192], [-3.028, 1.669, 13.202], [-1.363, 6.686, 14.902], [1.311, 2.017, 14.924], [2.481, 5.392, 14.959], [-2.525, 3.34, 14.99], [-3.89, 5.7, 15.249], [-1.182, 0.965, 15.298], [-5.047, 2.369, 15.298], [-0.014, 4.352, 15.338], [1.35, 1.987, 17.662], [-2.535, 3.333, 17.683], [2.515, 5.349, 17.672], [-1.371, 6.694, 17.654], [-0.01, 4.341, 18.12], [-3.893, 5.687, 18.093], [-5.061, 2.323, 18.106], [-1.173, 0.977, 18.108], [-0.594, 2.659, 19.952], [-4.478, 4.007, 19.945], [0.569, 6.025, 19.947], [4.452, 4.675, 19.946], [-1.954, 5.014, 20.419], [1.929, 3.669, 20.414], [-7.002, 2.996, 20.418], [-3.118, 1.65, 20.415], [-0.596, 2.656, 22.722], [-4.477, 4.008, 22.716], [0.568, 6.023, 22.711], [4.452, 4.676, 22.726], [-1.948, 5.014, 23.182], [1.921, 3.667, 23.171], [-7.001, 2.993, 23.183], [-3.121, 1.652, 23.169]]}, "structure_relaxed_in_r2scan": {"lattice_angstrom": [[6.212, 5.38, 0.0], [-7.765, 2.69, 0.0], [-1.139, 3.389, 40.857]], "species": ["Ge", "Ge", "Ge", "Ge", "Sc", "Sc", "Sc", "Sc", "Sc", "Sc", "Sc", "Sc", "Ge", "Ge", "Ge", "Ge", "Al", "Al", "Al", "Al", "Al", "Al", "Al", "N", "N", "N", "N", "N", "N", "N", "Al", "Al", "Al", "Al", "Al", "Al", "Al", "N", "N", "N", "N", "N", "N", "N", "Al", "Al", "Al", "Al", "Al", "Al", "Al", "N", "N", "N", "N", "N", "N", "N", "Al", "Al", "Al", "Al", "Al", "Al", "Al", "N", "N", "N", "N", "N", "N", "N", "Al", "Al", "Al", "Al", "Al", "Al", "Al", "N", "N", "N", "N", "N", "N", "N", "Al", "Al", "Al", "Al", "Al", "Al", "Al", "N", "N", "N", "N", "N", "N", "N", "Al", "Al", "Al", "Al", "Al", "Al", "Al", "N", "N", "N", "N", "N", "N", "N", "Al", "Al", "Al", "Al", "Al", "Al", "Al", "N", "N", "N", "N", "N", "N", "N", "Al", "Al", "Al", "Al", "Al", "Al", "Al", "N", "N", "N", "N", "N", "N", "N", "Sc", "Sc", "Sc", "Sc", "Ge", "Ge", "Ge", "Ge", "Ge", "Ge", "Ge", "Ge", "Sc", "Sc", "Sc", "Sc", "Sc", "Sc", "Sc", "Sc", "Ge", "Ge", "Ge", "Ge", "Ge", "Ge", "Ge", "Ge", "Sc", "Sc", "Sc", "Sc", "Sc", "Sc", "Sc", "Sc", "Ge", "Ge", "Ge", "Ge"], "cartesian_positions_angstrom": [[-4.115, 4.651, -15.873], [4.816, 5.318, -15.878], [0.928, 6.672, -15.857], [-0.232, 3.304, -15.836], [2.286, 4.307, -15.384], [-2.752, 2.286, -15.378], [-6.643, 3.645, -15.368], [-1.586, 5.672, -15.364], [-4.239, 4.656, -13.149], [4.805, 5.349, -13.15], [0.966, 6.677, -13.114], [-0.098, 3.306, -13.05], [-2.697, 2.394, -12.639], [2.347, 4.394, -12.636], [-1.667, 5.538, -12.561], [-6.685, 3.556, -12.529], [1.59, 2.665, -10.341], [-0.065, 5.377, -10.321], [3.062, 5.339, -10.33], [-4.647, 2.743, -10.282], [-1.629, 2.649, -10.304], [-3.036, 5.416, -10.21], [-7.694, 2.716, -10.21], [-0.016, 3.554, -9.775], [1.518, 6.291, -9.745], [-1.568, 0.851, -9.707], [3.122, 3.562, -9.651], [-3.106, 3.618, -9.624], [-1.527, 6.321, -9.574], [-6.175, 3.613, -9.573], [-0.0, 3.575, -7.808], [1.541, 6.282, -7.795], [-1.559, 0.881, -7.778], [3.106, 3.579, -7.754], [-3.11, 3.592, -7.734], [-1.546, 6.289, -7.704], [-6.201, 3.598, -7.708], [3.093, 5.383, -7.2], [-1.546, 2.681, -7.202], [0.01, 5.363, -7.192], [1.545, 2.707, -7.168], [-4.654, 2.678, -7.16], [-0.004, 0.016, -7.152], [-3.105, 5.383, -7.151], [-4.656, 2.682, -5.262], [-3.108, 5.381, -5.257], [-1.55, 2.686, -5.284], [0.006, 5.37, -5.278], [-0.004, 0.006, -5.258], [1.549, 2.699, -5.268], [3.102, 5.382, -5.284], [-6.208, 3.59, -4.684], [3.104, 3.592, -4.682], [-3.102, 3.584, -4.684], [-1.546, 6.276, -4.686], [-1.56, 0.898, -4.684], [-0.006, 3.584, -4.681], [1.551, 6.27, -4.682], [-6.212, 3.586, -2.781], [3.106, 3.586, -2.781], [-3.106, 3.586, -2.781], [-1.553, 6.276, -2.781], [-1.553, 0.897, -2.781], [0.0, 3.586, -2.781], [1.553, 6.276, -2.781], [-4.659, 2.69, -2.193], [-3.106, 5.38, -2.193], [-1.553, 2.69, -2.193], [0.0, 5.38, -2.193], [0.0, 0.0, -2.193], [1.553, 2.69, -2.193], [3.106, 5.38, -2.193], [-4.659, 2.69, -0.294], [-3.106, 5.38, -0.294], [-1.553, 2.69, -0.294], [0.0, 5.38, -0.294], [0.0, 0.0, -0.294], [1.553, 2.69, -0.294], [3.106, 5.38, -0.294], [-6.212, 3.586, 0.294], [3.106, 3.586, 0.294], [-3.106, 3.586, 0.294], [-1.553, 6.276, 0.294], [-1.553, 0.897, 0.294], [0.0, 3.586, 0.294], [1.553, 6.276, 0.294], [-6.212, 3.586, 2.193], [3.106, 3.586, 2.193], [-3.106, 3.586, 2.193], [-1.553, 6.276, 2.193], [-1.553, 0.897, 2.193], [0.0, 3.586, 2.193], [1.553, 6.276, 2.193], [-4.659, 2.69, 2.781], [-3.106, 5.38, 2.781], [-1.553, 2.69, 2.781], [0.0, 5.38, 2.781], [0.0, 0.0, 2.781], [1.553, 2.69, 2.781], [3.106, 5.38, 2.781], [-4.661, 2.688, 4.689], [-3.104, 5.382, 4.687], [-1.554, 2.685, 4.683], [-0.004, 5.375, 4.683], [0.002, 0.006, 4.685], [1.554, 2.694, 4.682], [3.108, 5.379, 4.68], [-6.211, 3.597, 5.269], [3.106, 3.591, 5.271], [-3.103, 3.585, 5.259], [-1.55, 6.284, 5.264], [-1.555, 0.894, 5.278], [-0.003, 3.58, 5.272], [1.552, 6.264, 5.261], [-3.107, 3.581, 7.158], [-1.55, 6.298, 7.168], [1.544, 6.251, 7.159], [-6.204, 3.61, 7.176], [3.111, 3.595, 7.177], [-0.008, 3.576, 7.177], [-1.551, 0.889, 7.186], [-4.662, 2.664, 7.698], [-3.096, 5.38, 7.72], [-0.021, 5.367, 7.749], [-1.564, 2.678, 7.764], [0.019, 0.024, 7.764], [1.56, 2.72, 7.777], [3.104, 5.382, 7.788], [-4.674, 2.626, 9.574], [-3.054, 5.374, 9.61], [-0.094, 5.342, 9.642], [-1.633, 2.658, 9.663], [-7.667, 2.752, 9.683], [1.584, 2.745, 9.703], [3.069, 5.387, 9.702], [-3.183, 3.582, 10.204], [-6.087, 3.652, 10.237], [1.465, 6.228, 10.25], [-0.06, 3.541, 10.296], [-1.572, 6.346, 10.264], [-1.521, 0.86, 10.338], [3.22, 3.581, 10.329], [4.659, 4.598, 11.912], [-4.523, 4.155, 11.894], [-0.428, 2.651, 12.248], [0.732, 6.074, 12.278], [-1.912, 4.955, 13.139], [-6.912, 2.987, 13.144], [2.023, 3.696, 13.149], [-3.027, 1.654, 13.155], [-1.357, 6.703, 14.879], [1.342, 2.015, 14.911], [2.51, 5.392, 14.947], [-2.52, 3.355, 14.948], [-3.88, 5.702, 15.284], [-1.163, 0.989, 15.315], [-5.04, 2.354, 15.316], [0.002, 4.36, 15.34], [1.35, 1.991, 17.659], [-2.532, 3.335, 17.67], [2.513, 5.351, 17.668], [-1.371, 6.698, 17.65], [-0.011, 4.347, 18.114], [-3.891, 5.69, 18.095], [-5.059, 2.328, 18.108], [-1.174, 0.983, 18.104], [-0.594, 2.662, 19.948], [-4.477, 4.009, 19.936], [0.57, 6.027, 19.945], [4.454, 4.679, 19.94], [-1.95, 5.018, 20.418], [1.928, 3.672, 20.412], [-7.0, 3.002, 20.418], [-3.118, 1.654, 20.411], [-0.595, 2.661, 22.708], [-4.479, 4.004, 22.703], [0.568, 6.024, 22.708], [4.452, 4.676, 22.709], [-1.952, 5.019, 23.181], [1.926, 3.667, 23.173], [-7.002, 2.994, 23.192], [-3.121, 1.648, 23.169]]}}, {"contact_face": "(111)", "contact_strains_percent": [2.9, -1.2], "area_angstrom2": 58.5, "formula": "Al62Ge20N63Sc25", "electron_barrier_eV": 1.78, "hole_barrier_eV": 3.83, "interface_energy_J_per_m2": 1.69, "rough_electron_barrier_at_the_opposite_face_eV": 2.38, "k_mesh": [6, 4, 1], "largest_force_eV_per_angstrom": 0.118, "relaxation_settled": true, "thickest_mixed_layer_angstrom": 0.0, "contact_atoms": 45, "contact_atoms_over_3.6_angstrom_from_the_semiconductors": 33, "structure_from_the_learned_potential": {"lattice_angstrom": [[4.659, 2.69, 0.0], [-7.765, 8.069, 0.0], [-0.051, 0.057, 37.993]], "species": ["Ge", "Sc", "Ge", "Sc", "Sc", "Ge", "Sc", "Ge", "Sc", "Sc", "Ge", "Ge", "Sc", "Al", "Al", "Al", "Al", "Al", "Al", "N", "N", "N", "N", "N", "N", "N", "Al", "Al", "Al", "Al", "Al", "Al", "Al", "N", "N", "N", "N", "N", "N", "N", "Al", "Al", "Al", "Al", "Al", "Al", "Al", "N", "N", "N", "N", "N", "N", "N", "Al", "Al", "Al", "Al", "Al", "Al", "Al", "N", "N", "N", "N", "N", "N", "N", "Al", "Al", "Al", "Al", "Al", "Al", "Al", "N", "N", "N", "N", "N", "N", "N", "Al", "Al", "Al", "Al", "Al", "Al", "Al", "N", "N", "N", "N", "N", "N", "N", "Al", "Al", "Al", "Al", "Al", "Al", "Al", "N", "N", "N", "N", "N", "N", "N", "Al", "Al", "Al", "Al", "Al", "Al", "Al", "N", "N", "N", "N", "N", "N", "N", "Al", "Al", "Al", "Al", "Al", "Al", "Al", "N", "N", "N", "N", "N", "N", "N", "Sc", "Sc", "Sc", "Sc", "Ge", "Sc", "Ge", "Ge", "Sc", "Ge", "Sc", "Sc", "Ge", "Ge", "Sc", "Sc", "Sc", "Sc", "Ge", "Ge", "Ge", "Ge", "Sc", "Sc", "Sc", "Sc", "Ge", "Ge", "Ge", "Ge", "Sc", "Sc"], "cartesian_positions_angstrom": [[0.613, 3.856, -15.415], [0.311, 6.669, -15.406], [-5.56, 6.55, -15.318], [1.858, 1.302, -15.385], [-3.165, 10.137, -13.392], [-1.893, 7.574, -13.327], [-1.589, 4.735, -13.39], [-0.534, 2.145, -12.959], [1.598, 4.02, -12.971], [-4.437, 6.806, -12.897], [0.523, 6.624, -12.563], [2.054, 1.233, -12.505], [-1.627, 7.999, -10.571], [-1.528, 2.672, -10.319], [-3.109, 5.283, -10.301], [0.048, 5.359, -10.254], [-4.724, 8.182, -10.194], [1.592, 2.634, -10.169], [-0.008, 0.07, -10.157], [-4.594, 6.345, -9.82], [0.032, 3.558, -9.724], [-1.552, 6.133, -9.698], [-3.178, 9.051, -9.665], [3.091, 3.611, -9.638], [-3.067, 3.535, -9.635], [1.51, 0.903, -9.518], [-4.654, 6.28, -7.808], [-1.555, 6.257, -7.778], [0.002, 3.588, -7.745], [-3.107, 8.974, -7.745], [-3.092, 3.577, -7.726], [3.101, 3.6, -7.702], [1.542, 0.897, -7.636], [-1.543, 8.065, -7.236], [-3.118, 5.383, -7.206], [-0.0, 5.377, -7.19], [-4.649, 8.053, -7.182], [-1.537, 2.698, -7.161], [1.549, 2.706, -7.154], [4.641, 2.682, -7.144], [-4.649, 8.056, -5.26], [-3.11, 5.383, -5.277], [-1.546, 8.066, -5.286], [-1.548, 2.697, -5.248], [-0.003, 5.382, -5.267], [-0.006, -0.008, -5.239], [1.551, 2.701, -5.241], [1.558, 0.895, -4.698], [-4.662, 6.269, -4.693], [-3.099, 8.955, -4.693], [-3.108, 3.59, -4.697], [-1.557, 6.278, -4.702], [3.106, 3.591, -4.68], [-0.001, 3.593, -4.68], [1.553, 0.897, -2.781], [-4.659, 6.276, -2.781], [-3.106, 8.966, -2.781], [-3.106, 3.586, -2.781], [-1.553, 6.276, -2.781], [3.106, 3.586, -2.781], [0.0, 3.586, -2.781], [-4.659, 8.069, -2.193], [-3.106, 5.38, -2.193], [-1.553, 8.069, -2.193], [-1.553, 2.69, -2.193], [0.0, 5.38, -2.193], [0.0, 0.0, -2.193], [1.553, 2.69, -2.193], [-4.659, 8.069, -0.294], [-3.106, 5.38, -0.294], [-1.553, 8.069, -0.294], [-1.553, 2.69, -0.294], [0.0, 5.38, -0.294], [0.0, 0.0, -0.294], [1.553, 2.69, -0.294], [1.553, 0.897, 0.294], [-4.659, 6.276, 0.294], [-3.106, 8.966, 0.294], [-3.106, 3.586, 0.294], [-1.553, 6.276, 0.294], [3.106, 3.586, 0.294], [0.0, 3.586, 0.294], [1.553, 0.897, 2.193], [-4.659, 6.276, 2.193], [-3.106, 8.966, 2.193], [-3.106, 3.586, 2.193], [-1.553, 6.276, 2.193], [3.106, 3.586, 2.193], [0.0, 3.586, 2.193], [-4.659, 8.069, 2.781], [-3.106, 5.38, 2.781], [-1.553, 8.069, 2.781], [-1.553, 2.69, 2.781], [0.0, 5.38, 2.781], [0.0, 0.0, 2.781], [1.553, 2.69, 2.781], [-4.66, 8.074, 4.663], [-3.105, 5.382, 4.668], [-1.548, 8.065, 4.663], [-1.552, 2.69, 4.676], [0.001, 5.377, 4.662], [0.002, -0.001, 4.669], [1.552, 2.692, 4.663], [1.554, 0.902, 5.292], [-4.662, 6.284, 5.283], [-3.101, 8.958, 5.282], [-3.115, 3.588, 5.28], [-1.548, 6.273, 5.292], [3.103, 3.577, 5.284], [0.006, 3.589, 5.296], [-3.089, 8.952, 7.148], [-4.661, 6.298, 7.152], [-3.127, 3.588, 7.152], [3.096, 3.568, 7.157], [1.55, 0.914, 7.168], [-1.54, 6.264, 7.169], [0.006, 3.591, 7.179], [-1.565, 2.686, 7.72], [-3.12, 5.395, 7.763], [-3.096, 10.736, 7.762], [-1.529, 8.058, 7.802], [-4.655, 8.096, 7.804], [-0.0, 5.376, 7.85], [1.546, 2.688, 7.85], [-1.604, 2.669, 9.552], [-3.127, 10.706, 9.605], [-3.158, 5.383, 9.609], [-1.463, 8.021, 9.66], [-4.653, 8.164, 9.664], [0.042, 5.383, 9.759], [1.573, 2.724, 9.76], [3.167, 3.602, 10.262], [-3.061, 3.633, 10.288], [-4.651, 6.383, 10.371], [-3.009, 8.915, 10.385], [-0.096, 3.535, 10.39], [-1.605, 6.226, 10.4], [1.483, 0.871, 10.407], [-0.222, 1.743, 11.822], [-1.674, 4.354, 11.856], [-3.069, 7.124, 11.899], [-6.236, 7.192, 11.894], [1.598, 4.389, 13.549], [2.709, 1.944, 14.039], [-4.683, 7.049, 14.121], [0.473, 0.449, 14.097], [0.342, 6.776, 14.113], [-2.131, 5.774, 14.276], [-0.808, 3.126, 14.643], [-2.371, 8.507, 14.852], [-3.2, 4.072, 16.615], [-4.622, 9.527, 16.657], [1.806, 3.996, 16.697], [-4.347, 6.616, 16.807], [-1.11, 6.056, 17.188], [0.523, 0.704, 17.056], [-0.748, 3.225, 17.357], [-2.29, 8.64, 17.511], [2.956, 4.366, 19.257], [-3.26, 7.046, 19.317], [-4.483, 9.615, 19.372], [-2.928, 4.237, 19.33], [0.354, 3.721, 19.885], [-5.847, 6.408, 19.987], [0.683, 0.902, 19.998], [-0.864, 6.286, 20.021], [-3.384, 10.104, 21.881], [-1.83, 4.706, 21.86], [-3.026, 7.274, 22.064], [-1.47, 1.897, 22.098]]}, "structure_relaxed_in_r2scan": {"lattice_angstrom": [[4.659, 2.69, 0.0], [-7.765, 8.069, 0.0], [-0.079, 0.197, 37.972]], "species": ["Ge", "Sc", "Ge", "Sc", "Sc", "Ge", "Sc", "Ge", "Sc", "Sc", "Ge", "Ge", "Sc", "Al", "Al", "Al", "Al", "Al", "Al", "N", "N", "N", "N", "N", "N", "N", "Al", "Al", "Al", "Al", "Al", "Al", "Al", "N", "N", "N", "N", "N", "N", "N", "Al", "Al", "Al", "Al", "Al", "Al", "Al", "N", "N", "N", "N", "N", "N", "N", "Al", "Al", "Al", "Al", "Al", "Al", "Al", "N", "N", "N", "N", "N", "N", "N", "Al", "Al", "Al", "Al", "Al", "Al", "Al", "N", "N", "N", "N", "N", "N", "N", "Al", "Al", "Al", "Al", "Al", "Al", "Al", "N", "N", "N", "N", "N", "N", "N", "Al", "Al", "Al", "Al", "Al", "Al", "Al", "N", "N", "N", "N", "N", "N", "N", "Al", "Al", "Al", "Al", "Al", "Al", "Al", "N", "N", "N", "N", "N", "N", "N", "Al", "Al", "Al", "Al", "Al", "Al", "Al", "N", "N", "N", "N", "N", "N", "N", "Sc", "Sc", "Sc", "Sc", "Ge", "Sc", "Ge", "Ge", "Sc", "Ge", "Sc", "Sc", "Ge", "Ge", "Sc", "Sc", "Sc", "Sc", "Ge", "Ge", "Ge", "Ge", "Sc", "Sc", "Sc", "Sc", "Ge", "Ge", "Ge", "Ge", "Sc", "Sc"], "cartesian_positions_angstrom": [[0.641, 3.753, -15.395], [0.323, 6.551, -15.376], [-5.545, 6.429, -15.298], [1.883, 1.186, -15.373], [-3.071, 10.065, -13.399], [-1.891, 7.487, -13.354], [-1.574, 4.645, -13.383], [-0.414, 2.104, -13.17], [1.717, 3.998, -12.988], [-4.427, 6.72, -12.864], [0.53, 6.549, -12.535], [2.155, 1.222, -12.528], [-1.646, 7.978, -10.591], [-1.563, 2.701, -10.339], [-3.104, 5.297, -10.313], [0.038, 5.379, -10.247], [-4.713, 8.176, -10.225], [1.593, 2.625, -10.221], [0.004, 0.047, -10.272], [-4.605, 6.337, -9.806], [0.025, 3.557, -9.738], [-1.553, 6.136, -9.651], [-3.177, 9.046, -9.649], [3.101, 3.615, -9.678], [-3.086, 3.554, -9.601], [1.506, 0.898, -9.54], [-4.661, 6.28, -7.838], [-1.559, 6.261, -7.779], [0.003, 3.588, -7.786], [-3.109, 8.977, -7.77], [-3.097, 3.586, -7.733], [3.107, 3.599, -7.759], [1.539, 0.895, -7.684], [-1.546, 8.07, -7.212], [-3.125, 5.39, -7.182], [-0.0, 5.372, -7.173], [-4.655, 8.055, -7.177], [-1.536, 2.696, -7.164], [1.553, 2.708, -7.164], [4.639, 2.688, -7.142], [-4.654, 8.059, -5.277], [-3.114, 5.386, -5.283], [-1.547, 8.071, -5.296], [-1.546, 2.693, -5.268], [-0.003, 5.378, -5.276], [-0.009, -0.004, -5.257], [1.551, 2.7, -5.266], [1.555, 0.897, -4.684], [-4.662, 6.274, -4.675], [-3.102, 8.958, -4.68], [-3.106, 3.59, -4.684], [-1.556, 6.279, -4.686], [3.104, 3.591, -4.668], [0.0, 3.59, -4.669], [1.553, 0.897, -2.781], [-4.659, 6.276, -2.781], [-3.106, 8.966, -2.781], [-3.106, 3.586, -2.781], [-1.553, 6.276, -2.781], [3.106, 3.586, -2.781], [0.0, 3.586, -2.781], [-4.659, 8.069, -2.193], [-3.106, 5.38, -2.193], [-1.553, 8.069, -2.193], [-1.553, 2.69, -2.193], [0.0, 5.38, -2.193], [0.0, 0.0, -2.193], [1.553, 2.69, -2.193], [-4.659, 8.069, -0.294], [-3.106, 5.38, -0.294], [-1.553, 8.069, -0.294], [-1.553, 2.69, -0.294], [0.0, 5.38, -0.294], [0.0, 0.0, -0.294], [1.553, 2.69, -0.294], [1.553, 0.897, 0.294], [-4.659, 6.276, 0.294], [-3.106, 8.966, 0.294], [-3.106, 3.586, 0.294], [-1.553, 6.276, 0.294], [3.106, 3.586, 0.294], [0.0, 3.586, 0.294], [1.553, 0.897, 2.193], [-4.659, 6.276, 2.193], [-3.106, 8.966, 2.193], [-3.106, 3.586, 2.193], [-1.553, 6.276, 2.193], [3.106, 3.586, 2.193], [0.0, 3.586, 2.193], [-4.659, 8.069, 2.781], [-3.106, 5.38, 2.781], [-1.553, 8.069, 2.781], [-1.553, 2.69, 2.781], [0.0, 5.38, 2.781], [0.0, 0.0, 2.781], [1.553, 2.69, 2.781], [-4.66, 8.073, 4.674], [-3.106, 5.38, 4.681], [-1.549, 8.063, 4.676], [-1.553, 2.688, 4.694], [-0.001, 5.375, 4.676], [0.001, -0.002, 4.682], [1.55, 2.69, 4.675], [1.555, 0.899, 5.27], [-4.661, 6.283, 5.266], [-3.1, 8.956, 5.263], [-3.117, 3.589, 5.264], [-1.55, 6.272, 5.276], [3.103, 3.574, 5.266], [0.007, 3.589, 5.276], [-3.086, 8.95, 7.153], [-4.659, 6.298, 7.158], [-3.133, 3.586, 7.164], [3.093, 3.562, 7.168], [1.552, 0.912, 7.169], [-1.538, 6.26, 7.178], [0.008, 3.589, 7.184], [-1.566, 2.684, 7.675], [-3.12, 5.394, 7.738], [-3.093, 10.734, 7.724], [-1.527, 8.06, 7.765], [-4.652, 8.094, 7.77], [-0.004, 5.372, 7.814], [1.543, 2.681, 7.808], [-1.597, 2.67, 9.527], [-3.121, 10.712, 9.594], [-3.151, 5.375, 9.617], [-1.464, 8.028, 9.648], [-4.648, 8.158, 9.66], [0.021, 5.364, 9.773], [1.555, 2.71, 9.764], [3.157, 3.597, 10.183], [-3.067, 3.613, 10.222], [-4.651, 6.38, 10.324], [-3.01, 8.92, 10.321], [-0.095, 3.527, 10.315], [-1.6, 6.243, 10.336], [1.495, 0.862, 10.346], [-0.324, 1.717, 11.843], [-1.786, 4.262, 11.919], [-3.015, 7.076, 11.891], [-6.257, 7.204, 11.892], [1.575, 4.394, 13.488], [2.657, 1.93, 14.035], [-4.652, 6.992, 14.055], [0.418, 0.451, 14.099], [0.333, 6.748, 14.14], [-2.133, 5.769, 14.308], [-0.801, 3.162, 14.621], [-2.378, 8.526, 14.832], [-3.198, 4.109, 16.606], [-4.66, 9.54, 16.638], [1.792, 4.032, 16.657], [-4.361, 6.653, 16.783], [-1.124, 6.094, 17.196], [0.472, 0.718, 17.072], [-0.762, 3.261, 17.325], [-2.305, 8.67, 17.484], [2.947, 4.378, 19.209], [-3.279, 7.068, 19.304], [-4.495, 9.642, 19.343], [-2.94, 4.266, 19.316], [0.348, 3.74, 19.879], [-5.854, 6.43, 19.97], [0.686, 0.931, 19.991], [-0.862, 6.313, 20.021], [-3.384, 10.128, 21.854], [-1.83, 4.727, 21.838], [-3.024, 7.29, 22.043], [-1.472, 1.928, 22.014]]}}, {"contact_face": "(111)", "contact_strains_percent": [4.1, -2.4], "area_angstrom2": 58.5, "formula": "Al63Ge18N63Sc20", "electron_barrier_eV": 2.39, "hole_barrier_eV": 3.22, "interface_energy_J_per_m2": 1.84, "rough_electron_barrier_at_the_opposite_face_eV": 2.14, "k_mesh": [6, 4, 1], "largest_force_eV_per_angstrom": 0.108, "relaxation_settled": true, "thickest_mixed_layer_angstrom": 0.0, "contact_atoms": 38, "contact_atoms_over_3.6_angstrom_from_the_semiconductors": 24, "structure_from_the_learned_potential": {"lattice_angstrom": [[4.659, 2.69, 0.0], [-7.765, 8.069, 0.0], [-4.842, 2.177, 35.794]], "species": ["Sc", "Sc", "Ge", "Ge", "Sc", "Sc", "Ge", "Sc", "Ge", "Sc", "Ge", "Ge", "Al", "Al", "Al", "Al", "Al", "Al", "Al", "N", "N", "N", "N", "N", "N", "N", "Al", "Al", "Al", "Al", "Al", "Al", "Al", "N", "N", "N", "N", "N", "N", "N", "Al", "Al", "Al", "Al", "Al", "Al", "Al", "N", "N", "N", "N", "N", "N", "N", "Al", "Al", "Al", "Al", "Al", "Al", "Al", "N", "N", "N", "N", "N", "N", "N", "Al", "Al", "Al", "Al", "Al", "Al", "Al", "N", "N", "N", "N", "N", "N", "N", "Al", "Al", "Al", "Al", "Al", "Al", "Al", "N", "N", "N", "N", "N", "N", "N", "Al", "Al", "Al", "Al", "Al", "Al", "Al", "N", "N", "N", "N", "N", "N", "N", "Al", "Al", "Al", "Al", "Al", "Al", "Al", "N", "N", "N", "N", "N", "N", "N", "Al", "Al", "Al", "Al", "Al", "Al", "Al", "N", "N", "N", "N", "N", "N", "N", "Sc", "Ge", "Sc", "Sc", "Sc", "Ge", "Ge", "Ge", "Sc", "Sc", "Sc", "Sc", "Ge", "Ge", "Ge", "Ge", "Sc", "Sc", "Sc", "Sc", "Ge", "Ge", "Ge", "Ge", "Sc", "Sc"], "cartesian_positions_angstrom": [[-3.851, 6.023, -15.346], [0.07, 2.015, -15.289], [-1.778, 7.791, -15.27], [2.155, 3.773, -15.302], [-2.317, 3.522, -13.312], [-6.357, 7.421, -13.228], [0.209, 4.61, -13.0], [-1.472, 6.696, -12.837], [-3.829, 8.399, -12.784], [2.737, 2.924, -12.818], [-4.025, 5.679, -12.654], [0.144, 1.971, -12.411], [0.034, 5.337, -10.361], [-3.101, 10.749, -10.288], [-3.124, 5.399, -10.285], [-1.502, 2.623, -10.267], [-4.644, 8.113, -10.249], [-1.524, 8.178, -10.187], [1.449, 2.613, -10.122], [-1.519, 6.318, -9.829], [-3.075, 3.569, -9.771], [3.051, 3.52, -9.702], [-3.097, 8.988, -9.618], [-4.627, 6.331, -9.616], [-0.036, 3.607, -9.615], [-6.222, 8.912, -9.588], [-1.536, 6.29, -7.79], [-3.096, 3.58, -7.791], [3.093, 3.564, -7.734], [-3.109, 8.975, -7.707], [-4.642, 6.297, -7.714], [-0.016, 3.597, -7.712], [-6.216, 8.94, -7.688], [-3.076, 5.375, -7.223], [0.004, 5.403, -7.207], [-1.566, 2.674, -7.195], [-1.542, 8.067, -7.193], [1.538, 2.683, -7.174], [4.642, 2.69, -7.149], [-4.65, 8.073, -7.136], [-4.654, 8.068, -5.238], [-3.093, 5.376, -5.279], [-1.548, 8.064, -5.263], [-1.561, 2.687, -5.267], [0.001, 5.39, -5.273], [-0.006, 0.0, -5.242], [1.549, 2.69, -5.254], [1.551, 0.897, -4.685], [-4.65, 6.267, -4.698], [-3.098, 8.964, -4.684], [-3.106, 3.588, -4.698], [-1.551, 6.274, -4.695], [3.1, 3.588, -4.686], [-0.007, 3.592, -4.704], [1.553, 0.897, -2.781], [-4.659, 6.276, -2.781], [-3.106, 8.966, -2.781], [-3.106, 3.586, -2.781], [-1.553, 6.276, -2.781], [3.106, 3.586, -2.781], [0.0, 3.586, -2.781], [-4.659, 8.069, -2.193], [-3.106, 5.38, -2.193], [-1.553, 8.069, -2.193], [-1.553, 2.69, -2.193], [0.0, 5.38, -2.193], [0.0, 0.0, -2.193], [1.553, 2.69, -2.193], [-4.659, 8.069, -0.294], [-3.106, 5.38, -0.294], [-1.553, 8.069, -0.294], [-1.553, 2.69, -0.294], [0.0, 5.38, -0.294], [0.0, 0.0, -0.294], [1.553, 2.69, -0.294], [1.553, 0.897, 0.294], [-4.659, 6.276, 0.294], [-3.106, 8.966, 0.294], [-3.106, 3.586, 0.294], [-1.553, 6.276, 0.294], [3.106, 3.586, 0.294], [0.0, 3.586, 0.294], [1.553, 0.897, 2.193], [-4.659, 6.276, 2.193], [-3.106, 8.966, 2.193], [-3.106, 3.586, 2.193], [-1.553, 6.276, 2.193], [3.106, 3.586, 2.193], [0.0, 3.586, 2.193], [-4.659, 8.069, 2.781], [-3.106, 5.38, 2.781], [-1.553, 8.069, 2.781], [-1.553, 2.69, 2.781], [0.0, 5.38, 2.781], [0.0, 0.0, 2.781], [1.553, 2.69, 2.781], [-4.659, 8.067, 4.668], [-3.1, 5.379, 4.674], [-1.549, 8.07, 4.661], [-1.557, 2.689, 4.673], [0.005, 5.381, 4.679], [-0.004, 0.001, 4.675], [1.552, 2.69, 4.673], [1.555, 0.892, 5.276], [-4.657, 6.271, 5.281], [-3.102, 8.956, 5.273], [-3.104, 3.593, 5.298], [-1.551, 6.287, 5.283], [3.101, 3.588, 5.287], [-0.006, 3.584, 5.275], [-3.097, 8.953, 7.146], [-6.22, 8.96, 7.156], [-0.022, 3.568, 7.157], [-1.538, 6.302, 7.162], [-4.644, 6.274, 7.158], [3.086, 3.591, 7.18], [-3.096, 3.598, 7.195], [-3.115, 10.73, 7.742], [-0.009, 5.37, 7.749], [1.529, 2.679, 7.768], [-4.65, 8.055, 7.771], [-3.08, 5.422, 7.797], [-1.564, 2.689, 7.817], [-1.534, 8.097, 7.835], [-3.146, 10.688, 9.599], [0.006, 5.325, 9.601], [-4.66, 8.03, 9.628], [1.509, 2.686, 9.652], [-2.985, 5.454, 9.672], [-1.534, 8.144, 9.726], [-1.598, 2.686, 9.746], [-6.245, 8.904, 10.123], [-3.187, 3.663, 10.211], [3.099, 3.529, 10.218], [-0.024, 3.582, 10.328], [-1.433, 6.362, 10.378], [-3.156, 8.92, 10.39], [-4.557, 6.268, 10.489], [0.15, 7.004, 11.736], [1.512, 0.92, 12.075], [3.416, 2.95, 12.218], [-3.62, 7.72, 12.215], [0.113, 3.448, 12.503], [-2.466, 2.607, 12.976], [0.225, 5.748, 14.382], [-3.431, 9.629, 14.441], [-6.102, 8.791, 14.643], [-2.297, 4.756, 14.709], [2.813, 3.986, 15.317], [-1.086, 8.076, 15.159], [-3.677, 7.162, 15.105], [0.233, 3.111, 15.377], [-5.43, 7.745, 17.17], [-1.578, 3.686, 17.173], [0.494, 5.483, 17.266], [-3.352, 9.514, 17.227], [0.964, 2.079, 17.838], [-2.92, 6.152, 17.758], [-0.831, 7.904, 17.918], [3.045, 3.848, 18.004], [-2.618, 8.497, 19.744], [1.213, 4.465, 19.808], [-1.336, 3.504, 20.033], [-5.2, 7.576, 19.974]]}, "structure_relaxed_in_r2scan": {"lattice_angstrom": [[4.659, 2.69, 0.0], [-7.765, 8.069, 0.0], [-4.876, 2.156, 35.763]], "species": ["Sc", "Sc", "Ge", "Ge", "Sc", "Sc", "Ge", "Sc", "Ge", "Sc", "Ge", "Ge", "Al", "Al", "Al", "Al", "Al", "Al", "Al", "N", "N", "N", "N", "N", "N", "N", "Al", "Al", "Al", "Al", "Al", "Al", "Al", "N", "N", "N", "N", "N", "N", "N", "Al", "Al", "Al", "Al", "Al", "Al", "Al", "N", "N", "N", "N", "N", "N", "N", "Al", "Al", "Al", "Al", "Al", "Al", "Al", "N", "N", "N", "N", "N", "N", "N", "Al", "Al", "Al", "Al", "Al", "Al", "Al", "N", "N", "N", "N", "N", "N", "N", "Al", "Al", "Al", "Al", "Al", "Al", "Al", "N", "N", "N", "N", "N", "N", "N", "Al", "Al", "Al", "Al", "Al", "Al", "Al", "N", "N", "N", "N", "N", "N", "N", "Al", "Al", "Al", "Al", "Al", "Al", "Al", "N", "N", "N", "N", "N", "N", "N", "Al", "Al", "Al", "Al", "Al", "Al", "Al", "N", "N", "N", "N", "N", "N", "N", "Sc", "Ge", "Sc", "Sc", "Sc", "Ge", "Ge", "Ge", "Sc", "Sc", "Sc", "Sc", "Ge", "Ge", "Ge", "Ge", "Sc", "Sc", "Sc", "Sc", "Ge", "Ge", "Ge", "Ge", "Sc", "Sc"], "cartesian_positions_angstrom": [[-3.846, 6.03, -15.316], [0.101, 2.024, -15.28], [-1.777, 7.813, -15.251], [2.193, 3.797, -15.287], [-2.275, 3.523, -13.345], [-6.328, 7.413, -13.182], [0.253, 4.602, -12.973], [-1.43, 6.713, -12.836], [-3.793, 8.415, -12.76], [2.8, 2.961, -12.82], [-3.951, 5.646, -12.653], [0.214, 1.997, -12.441], [0.025, 5.337, -10.357], [-3.098, 10.73, -10.326], [-3.128, 5.402, -10.288], [-1.51, 2.637, -10.314], [-4.659, 8.093, -10.248], [-1.539, 8.195, -10.265], [1.438, 2.612, -10.163], [-1.523, 6.327, -9.806], [-3.08, 3.573, -9.752], [3.048, 3.526, -9.724], [-3.113, 8.975, -9.608], [-4.638, 6.314, -9.6], [-0.04, 3.601, -9.607], [-6.233, 8.919, -9.587], [-1.538, 6.296, -7.824], [-3.098, 3.58, -7.815], [3.091, 3.563, -7.779], [-3.113, 8.97, -7.729], [-4.65, 6.291, -7.73], [-0.019, 3.596, -7.734], [-6.222, 8.943, -7.712], [-3.077, 5.376, -7.209], [-0.0, 5.402, -7.194], [-1.568, 2.671, -7.187], [-1.548, 8.065, -7.171], [1.539, 2.687, -7.165], [4.636, 2.69, -7.144], [-4.658, 8.072, -7.126], [-4.657, 8.068, -5.245], [-3.094, 5.376, -5.289], [-1.55, 8.063, -5.269], [-1.562, 2.685, -5.279], [-0.002, 5.39, -5.283], [-0.01, 0.001, -5.254], [1.548, 2.691, -5.265], [1.548, 0.898, -4.676], [-4.651, 6.268, -4.686], [-3.1, 8.966, -4.674], [-3.107, 3.588, -4.689], [-1.553, 6.274, -4.683], [3.098, 3.588, -4.676], [-0.009, 3.591, -4.694], [1.553, 0.897, -2.781], [-4.659, 6.276, -2.781], [-3.106, 8.966, -2.781], [-3.106, 3.586, -2.781], [-1.553, 6.276, -2.781], [3.106, 3.586, -2.781], [0.0, 3.586, -2.781], [-4.659, 8.069, -2.193], [-3.106, 5.38, -2.193], [-1.553, 8.069, -2.193], [-1.553, 2.69, -2.193], [0.0, 5.38, -2.193], [0.0, 0.0, -2.193], [1.553, 2.69, -2.193], [-4.659, 8.069, -0.294], [-3.106, 5.38, -0.294], [-1.553, 8.069, -0.294], [-1.553, 2.69, -0.294], [0.0, 5.38, -0.294], [0.0, 0.0, -0.294], [1.553, 2.69, -0.294], [1.553, 0.897, 0.294], [-4.659, 6.276, 0.294], [-3.106, 8.966, 0.294], [-3.106, 3.586, 0.294], [-1.553, 6.276, 0.294], [3.106, 3.586, 0.294], [0.0, 3.586, 0.294], [1.553, 0.897, 2.193], [-4.659, 6.276, 2.193], [-3.106, 8.966, 2.193], [-3.106, 3.586, 2.193], [-1.553, 6.276, 2.193], [3.106, 3.586, 2.193], [0.0, 3.586, 2.193], [-4.659, 8.069, 2.781], [-3.106, 5.38, 2.781], [-1.553, 8.069, 2.781], [-1.553, 2.69, 2.781], [0.0, 5.38, 2.781], [0.0, 0.0, 2.781], [1.553, 2.69, 2.781], [-4.66, 8.065, 4.678], [-3.101, 5.377, 4.684], [-1.55, 8.068, 4.67], [-1.56, 2.69, 4.685], [0.004, 5.381, 4.692], [-0.004, -0.0, 4.687], [1.551, 2.688, 4.686], [1.556, 0.891, 5.27], [-4.659, 6.27, 5.268], [-3.102, 8.954, 5.26], [-3.105, 3.594, 5.291], [-1.552, 6.287, 5.273], [3.102, 3.588, 5.272], [-0.007, 3.582, 5.262], [-3.096, 8.948, 7.152], [-6.218, 8.959, 7.174], [-0.022, 3.566, 7.163], [-1.543, 6.3, 7.172], [-4.646, 6.27, 7.162], [3.087, 3.589, 7.186], [-3.097, 3.594, 7.215], [-3.118, 10.726, 7.713], [-0.015, 5.367, 7.724], [1.531, 2.684, 7.74], [-4.646, 8.05, 7.744], [-3.086, 5.419, 7.775], [-1.562, 2.684, 7.793], [-1.534, 8.094, 7.81], [-3.143, 10.682, 9.595], [-0.003, 5.323, 9.599], [-4.66, 8.027, 9.626], [1.516, 2.683, 9.654], [-2.999, 5.443, 9.68], [-1.54, 8.129, 9.737], [-1.595, 2.68, 9.753], [-6.243, 8.902, 10.06], [-3.184, 3.646, 10.158], [3.107, 3.524, 10.194], [-0.019, 3.578, 10.292], [-1.45, 6.341, 10.346], [-3.161, 8.921, 10.353], [-4.571, 6.267, 10.455], [0.154, 6.967, 11.761], [1.528, 0.995, 12.024], [3.428, 2.968, 12.22], [-3.678, 7.728, 12.244], [0.127, 3.455, 12.482], [-2.47, 2.646, 12.943], [0.227, 5.753, 14.398], [-3.428, 9.63, 14.424], [-6.115, 8.808, 14.637], [-2.298, 4.779, 14.684], [2.82, 4.036, 15.296], [-1.079, 8.091, 15.14], [-3.684, 7.179, 15.096], [0.255, 3.14, 15.343], [-5.411, 7.775, 17.147], [-1.569, 3.697, 17.153], [0.5, 5.504, 17.253], [-3.342, 9.546, 17.217], [0.961, 2.101, 17.82], [-2.911, 6.157, 17.735], [-0.833, 7.926, 17.895], [3.051, 3.853, 17.986], [-2.606, 8.518, 19.718], [1.218, 4.463, 19.81], [-1.328, 3.506, 20.002], [-5.185, 7.579, 19.945]]}}, {"contact_face": "(001)", "contact_strains_percent": [4.7, -1.4], "area_angstrom2": 41.8, "formula": "Al45Ge14N45Sc16", "electron_barrier_eV": 1.8, "hole_barrier_eV": 3.81, "interface_energy_J_per_m2": 1.97, "rough_electron_barrier_at_the_opposite_face_eV": 2.1, "k_mesh": [6, 4, 1], "largest_force_eV_per_angstrom": 0.106, "relaxation_settled": true, "thickest_mixed_layer_angstrom": 0.0, "contact_atoms": 30, "contact_atoms_over_3.6_angstrom_from_the_semiconductors": 20, "structure_from_the_learned_potential": {"lattice_angstrom": [[4.659, 2.69, 0.0], [-6.212, 5.38, 0.0], [3.611, -1.657, 36.986]], "species": ["Ge", "Sc", "Sc", "Ge", "Sc", "Sc", "Ge", "Sc", "Ge", "Ge", "Al", "Al", "Al", "Al", "Al", "N", "N", "N", "N", "N", "Al", "Al", "Al", "Al", "Al", "N", "N", "N", "N", "N", "Al", "Al", "Al", "Al", "Al", "N", "N", "N", "N", "N", "Al", "Al", "Al", "Al", "Al", "N", "N", "N", "N", "N", "Al", "Al", "Al", "Al", "Al", "N", "N", "N", "N", "N", "Al", "Al", "Al", "Al", "Al", "N", "N", "N", "N", "N", "Al", "Al", "Al", "Al", "Al", "N", "N", "N", "N", "N", "Al", "Al", "Al", "Al", "Al", "N", "N", "N", "N", "N", "Al", "Al", "Al", "Al", "Al", "N", "N", "N", "N", "N", "Sc", "Sc", "Ge", "Sc", "Ge", "Sc", "Ge", "Sc", "Ge", "Ge", "Sc", "Sc", "Sc", "Sc", "Ge", "Ge", "Ge", "Ge", "Sc", "Sc"], "cartesian_positions_angstrom": [[-2.398, 7.236, -15.418], [0.86, 1.382, -15.348], [-2.284, 4.033, -15.235], [0.638, 4.398, -15.074], [-0.625, 6.551, -13.48], [2.848, 3.127, -13.283], [-2.979, 5.342, -12.871], [-0.308, 3.549, -12.621], [0.757, 1.138, -12.59], [-2.944, 2.738, -12.506], [1.541, 2.625, -10.289], [-3.073, 5.39, -10.258], [0.04, 0.036, -10.257], [0.035, 5.43, -10.239], [-1.648, 2.662, -10.184], [-0.033, 3.579, -9.795], [-1.527, 6.309, -9.694], [3.09, 3.546, -9.696], [-4.62, 6.262, -9.616], [-3.119, 3.626, -9.578], [-0.006, 3.585, -7.765], [-1.548, 6.284, -7.74], [3.105, 3.567, -7.742], [-4.648, 6.274, -7.715], [-3.111, 3.602, -7.691], [-1.545, 2.679, -7.201], [1.54, 2.699, -7.192], [-0.007, 5.367, -7.187], [-6.21, 5.379, -7.175], [-3.091, 5.394, -7.151], [-3.1, 5.385, -5.245], [-1.548, 2.685, -5.266], [-0.003, 5.374, -5.26], [0.001, 0.0, -5.256], [1.549, 2.693, -5.264], [1.552, 0.9, -4.693], [-3.105, 3.581, -4.702], [-1.547, 6.278, -4.686], [3.103, 3.585, -4.696], [-0.002, 3.584, -4.692], [1.553, 0.897, -2.781], [-3.106, 3.586, -2.781], [-1.553, 6.276, -2.781], [3.106, 3.586, -2.781], [0.0, 3.586, -2.781], [-3.106, 5.38, -2.193], [-1.553, 2.69, -2.193], [0.0, 5.38, -2.193], [0.0, 0.0, -2.193], [1.553, 2.69, -2.193], [-3.106, 5.38, -0.294], [-1.553, 2.69, -0.294], [0.0, 5.38, -0.294], [0.0, 0.0, -0.294], [1.553, 2.69, -0.294], [1.553, 0.897, 0.294], [-3.106, 3.586, 0.294], [-1.553, 6.276, 0.294], [3.106, 3.586, 0.294], [0.0, 3.586, 0.294], [1.553, 0.897, 2.193], [-3.106, 3.586, 2.193], [-1.553, 6.276, 2.193], [3.106, 3.586, 2.193], [0.0, 3.586, 2.193], [-3.106, 5.38, 2.781], [-1.553, 2.69, 2.781], [0.0, 5.38, 2.781], [0.0, 0.0, 2.781], [1.553, 2.69, 2.781], [-3.103, 5.38, 4.668], [-1.553, 2.688, 4.668], [-0.001, 5.379, 4.667], [0.003, 0.002, 4.666], [1.552, 2.69, 4.668], [1.556, 0.897, 5.288], [-3.108, 3.584, 5.281], [-1.551, 6.281, 5.286], [3.106, 3.583, 5.285], [-0.002, 3.585, 5.29], [-3.116, 3.577, 7.153], [-4.647, 6.279, 7.163], [3.105, 3.581, 7.159], [-1.546, 6.289, 7.163], [-0.009, 3.587, 7.168], [-3.086, 5.37, 7.778], [-1.568, 2.678, 7.782], [1.551, 2.689, 7.797], [-0.013, 5.381, 7.799], [0.009, 0.021, 7.801], [-3.036, 5.314, 9.632], [-1.611, 2.672, 9.642], [1.51, 2.703, 9.666], [0.068, 0.084, 9.669], [-0.031, 5.359, 9.683], [-0.068, 3.55, 10.253], [-4.545, 6.264, 10.346], [-3.141, 3.553, 10.355], [-1.547, 6.371, 10.372], [3.093, 3.559, 10.4], [-3.119, 7.091, 11.734], [-4.546, 4.182, 12.139], [0.16, 3.951, 12.331], [-1.832, 2.069, 12.399], [4.3, 2.782, 13.946], [-1.741, 5.077, 14.273], [1.212, 5.641, 14.369], [1.313, 2.37, 14.351], [-2.964, 6.833, 16.078], [0.089, 4.114, 16.134], [-4.713, 4.653, 16.101], [-1.563, 1.874, 16.11], [1.379, 2.411, 17.952], [-1.751, 5.127, 17.982], [4.341, 2.904, 17.977], [1.223, 5.579, 17.987], [-3.019, 6.828, 19.874], [0.111, 4.082, 19.834], [-4.728, 4.64, 19.864], [-1.544, 1.867, 19.867]]}, "structure_relaxed_in_r2scan": {"lattice_angstrom": [[4.659, 2.69, 0.0], [-6.212, 5.38, 0.0], [3.619, -1.414, 37.027]], "species": ["Ge", "Sc", "Sc", "Ge", "Sc", "Sc", "Ge", "Sc", "Ge", "Ge", "Al", "Al", "Al", "Al", "Al", "N", "N", "N", "N", "N", "Al", "Al", "Al", "Al", "Al", "N", "N", "N", "N", "N", "Al", "Al", "Al", "Al", "Al", "N", "N", "N", "N", "N", "Al", "Al", "Al", "Al", "Al", "N", "N", "N", "N", "N", "Al", "Al", "Al", "Al", "Al", "N", "N", "N", "N", "N", "Al", "Al", "Al", "Al", "Al", "N", "N", "N", "N", "N", "Al", "Al", "Al", "Al", "Al", "N", "N", "N", "N", "N", "Al", "Al", "Al", "Al", "Al", "N", "N", "N", "N", "N", "Al", "Al", "Al", "Al", "Al", "N", "N", "N", "N", "N", "Sc", "Sc", "Ge", "Sc", "Ge", "Sc", "Ge", "Sc", "Ge", "Ge", "Sc", "Sc", "Sc", "Sc", "Ge", "Ge", "Ge", "Ge", "Sc", "Sc"], "cartesian_positions_angstrom": [[-2.39, 6.996, -15.429], [0.863, 1.197, -15.36], [-2.234, 3.816, -15.209], [0.662, 4.217, -15.134], [-0.532, 6.418, -13.52], [2.806, 3.002, -13.423], [-2.855, 5.192, -12.839], [-0.236, 3.439, -12.624], [0.681, 0.967, -12.635], [-2.819, 2.613, -12.472], [1.569, 2.649, -10.351], [-3.078, 5.383, -10.265], [0.043, 0.043, -10.279], [0.024, 5.431, -10.315], [-1.657, 2.66, -10.182], [-0.028, 3.576, -9.788], [-1.531, 6.307, -9.686], [3.103, 3.552, -9.658], [-4.617, 6.282, -9.626], [-3.138, 3.622, -9.568], [-0.0, 3.585, -7.81], [-1.544, 6.284, -7.774], [3.107, 3.567, -7.761], [-4.645, 6.28, -7.748], [-3.118, 3.601, -7.709], [-1.543, 2.685, -7.19], [1.54, 2.7, -7.177], [-0.01, 5.362, -7.172], [-6.203, 5.38, -7.164], [-3.091, 5.397, -7.145], [-3.1, 5.388, -5.258], [-1.546, 2.687, -5.28], [-0.005, 5.371, -5.272], [0.003, -0.001, -5.269], [1.548, 2.695, -5.275], [1.553, 0.901, -4.678], [-3.105, 3.583, -4.689], [-1.546, 6.278, -4.672], [3.105, 3.586, -4.684], [-0.002, 3.584, -4.676], [1.553, 0.897, -2.781], [-3.106, 3.586, -2.781], [-1.553, 6.276, -2.781], [3.106, 3.586, -2.781], [0.0, 3.586, -2.781], [-3.106, 5.38, -2.193], [-1.553, 2.69, -2.193], [0.0, 5.38, -2.193], [0.0, 0.0, -2.193], [1.553, 2.69, -2.193], [-3.106, 5.38, -0.294], [-1.553, 2.69, -0.294], [0.0, 5.38, -0.294], [0.0, 0.0, -0.294], [1.553, 2.69, -0.294], [1.553, 0.897, 0.294], [-3.106, 3.586, 0.294], [-1.553, 6.276, 0.294], [3.106, 3.586, 0.294], [0.0, 3.586, 0.294], [1.553, 0.897, 2.193], [-3.106, 3.586, 2.193], [-1.553, 6.276, 2.193], [3.106, 3.586, 2.193], [0.0, 3.586, 2.193], [-3.106, 5.38, 2.781], [-1.553, 2.69, 2.781], [0.0, 5.38, 2.781], [0.0, 0.0, 2.781], [1.553, 2.69, 2.781], [-3.104, 5.38, 4.68], [-1.553, 2.689, 4.682], [-0.002, 5.376, 4.68], [0.003, 0.0, 4.676], [1.55, 2.688, 4.681], [1.555, 0.895, 5.274], [-3.11, 3.584, 5.266], [-1.551, 6.282, 5.272], [3.107, 3.581, 5.266], [-0.001, 3.585, 5.28], [-3.119, 3.576, 7.16], [-4.645, 6.28, 7.172], [3.106, 3.575, 7.159], [-1.544, 6.29, 7.168], [-0.011, 3.581, 7.187], [-3.085, 5.374, 7.742], [-1.578, 2.667, 7.738], [1.56, 2.687, 7.765], [-0.015, 5.382, 7.763], [0.011, 0.02, 7.778], [-3.034, 5.318, 9.62], [-1.613, 2.668, 9.622], [1.511, 2.703, 9.666], [0.065, 0.079, 9.676], [-0.032, 5.344, 9.675], [-0.072, 3.538, 10.155], [-4.541, 6.261, 10.295], [-3.142, 3.561, 10.278], [-1.551, 6.366, 10.33], [3.095, 3.56, 10.363], [-3.131, 7.072, 11.742], [-4.494, 4.103, 12.119], [0.185, 4.007, 12.359], [-1.779, 2.053, 12.405], [4.286, 2.746, 13.958], [-1.732, 5.056, 14.288], [1.204, 5.608, 14.371], [1.271, 2.373, 14.369], [-2.988, 6.807, 16.072], [0.082, 4.094, 16.162], [-4.714, 4.637, 16.113], [-1.564, 1.876, 16.132], [1.406, 2.442, 17.98], [-1.735, 5.156, 17.99], [4.378, 2.954, 17.989], [1.243, 5.603, 18.019], [-2.981, 6.882, 19.892], [0.124, 4.107, 19.86], [-4.698, 4.668, 19.856], [-1.524, 1.896, 19.887]]}}], "notes_on_the_results": {"notes": ["the search could add or remove atoms at the chemical potentials given, as if from a reservoir, and the interface energy includes what that gained; had the two crystals been their only source, with pure elements left over, the same cells would give 2.14 J/m², or less if those elements reacted in turn"]}, "run_times": ["structure search with the learned potential PET-MAD, 5 runs (120 to 191 atoms): 596 to 1,024 s each on 16 vCPUs (AMD EPYC).", "r²SCAN relaxation in our DFT code, 4 runs (120 to 182 atoms): 169 to 315 s each on 16 vCPUs (AMD EPYC, Intel Xeon).", "r²SCAN single point in our DFT code (182 atoms): 511 s on 16 vCPUs (AMD EPYC).", "r²SCAN single point in our DFT code, 3 runs (120 to 170 atoms): 119 to 206 s each on 16 vCPUs (AMD EPYC)."]}